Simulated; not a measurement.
{"formula": "C18H17BrO2S", "space_group": "P-1", "property": "refractive index and optical absorption", "method": {"name": "r²SCAN+rVV10 by independent particles, moved to HSE06's gap, without excitons, local fields, phonons or spin–orbit coupling", "program": "dft", "known_error": "In our tests on three crystals of molecules or rare-gas atoms the refractive index was 6 to 9% too high, partly because their relaxed cells are denser than the measured ones."}, "notes": ["Local fields, which are strong in a molecule or a molecular ion, would lower the index most along its bonds, and can halve the birefringence, though they hardly changed a carbonate's.", "The onsets rest on HSE06's gap, which is too narrow in such crystals, and leave out excitons, which lower a real edge and so take back much of that error, or reverse it. In our two tests, that gap lay 0.3 and 0.4 eV above the measured edge of absorption.", "Coordinates of k are in the reciprocal axes of the conventional cell.", "The remaining notes are on the crystal's structure and ground state.", "In a crystal of molecules, the gap in r²SCAN+rVV10 was typically 35 to 45% narrower than by G₀W₀ in our tests."], "values": {"refractive_index_at_long_wavelengths": 1.81, "electronic_permittivity": 3.29, "refractive_index_at_589_nm": 1.86, "refractive_index_at_589_nm_by_polarisation": {"at 38° from c": 1.71, "at 51° from b": 1.89, "at 39° from b": 1.98}, "birefringence_at_long_wavelengths": 0.24, "birefringence_at_589_nm": 0.271, "abbe_number": 22, "onset_of_direct_absorption_at_1_per_μm_eV": 4.57, "onset_above_band_gap_eV": 0.02, "onset_of_direct_absorption_at_10_per_μm_eV": 4.59, "direct_absorption_at_589_nm_per_μm": 0, "efficiency_of_an_ideal_solar_cell_0.5_μm_thick_by_direct_absorption_percent": 0.0}, "structure": {"cell": {"a": 6.063, "b": 10.932, "c": 12.661, "alpha": 69.9, "beta": 78.35, "gamma": 77.59}, "sites": [["C", "2i", 0.0037, 0.0741, 0.0985], ["C", "2i", 0.0127, 0.7621, 0.3923], ["C", "2i", 0.0316, 0.5953, 0.3102], ["C", "2i", 0.0736, 0.5793, 0.7135], ["C", "2i", 0.0843, 0.2778, 0.9552], ["C", "2i", 0.0831, 0.5052, 0.244], ["C", "2i", 0.1137, 0.6902, 0.7439], ["C", "2i", 0.1305, 0.6982, 0.3142], ["C", "2i", 0.1485, 0.6751, 0.0354], ["C", "2i", 0.1585, 0.15, 0.0215], ["C", "2i", 0.1607, 0.442, 0.613], ["C", "2i", 0.1883, 0.2708, 0.5342], ["C", "2i", 0.2288, 0.8763, 0.8888], ["C", "2i", 0.2741, 0.3787, 0.5358], ["C", "2i", 0.3046, 0.7503, 0.9585], ["C", "2i", 0.313, 0.194, 0.4564], ["C", "2i", 0.3515, 0.7311, 0.2429], ["C", "2i", 0.3901, 0.9564, 0.7993], ["H", "2i", 0.0241, 0.2852, 0.1932], ["H", "2i", 0.0625, 0.9752, 0.1509], ["H", "2i", 0.1268, 0.7768, 0.6684], ["H", "2i", 0.2054, 0.3388, 0.8978], ["H", "2i", 0.2037, 0.1882, 0.4001], ["H", "2i", 0.2729, 0.6631, 0.7803], ["H", "2i", 0.339, 0.1102, 0.0131], ["H", "2i", 0.3262, 0.8183, 0.1685], ["H", "2i", 0.3498, 0.9717, 0.7147], ["H", "2i", 0.3747, 0.0924, 0.5051], ["H", "2i", 0.3752, 0.0545, 0.8071], ["H", "2i", 0.4253, 0.4094, 0.4789], ["H", "2i", 0.441, 0.6496, 0.212], ["H", "2i", 0.4596, 0.752, 0.2918], ["H", "2i", 0.4589, 0.2391, 0.4047], ["H", "2i", 0.4845, 0.7093, 0.9528], ["H", "2i", 0.4331, 0.0915, 0.1972], ["O", "2i", 0.2225, 0.5488, 0.6265], ["O", "2i", 0.5014, 0.5065, 0.1214], ["S", "2i", 0.2569, 0.5083, 0.1141], ["Br", "2i", 0.1345, 0.9045, 0.4023]], "relaxed_in": "r²SCAN+rVV10", "starting_structure": "a measured one from the Crystallography Open Database"}, "ground_state": {"method": "r²SCAN+rVV10", "program": "dft", "energy_above_hull_meV_per_atom": 193, "magnetic_order": "none"}, "notes_on_the_results": {"notes": ["Every transition is moved up by 0.79 eV, which makes the least direct gap 4.57 eV, as in HSE06. That is also its band gap, to within 0.02 eV.", "The transition across r²SCAN+rVV10's least direct gap, at the zone-boundary point k = (0.5, 0, 0), is allowed: its Kane energy 2|p|²/m is 1.21 eV, as a mean over polarisations.", "The polarisations' onsets lie close together: their spread, from where one reaches 1 per μm to where all do, is 0.07 eV.", "Up to 12 eV, the mean ε₂, smoothed by 0.1 eV, has 5 peaks, of which the lowest in energy and the most prominent are 4.4 at 5.0 eV, 4.8 at 5.8 eV, 1.5 at 7.6 eV and 2.1 at 9.1 eV."]}, "run_times": {"this_property": ["HSE06 single point with band energies (78 atoms, 8 k-points, bands at 4 k-points): 38 s on 32 vCPUs (Intel Xeon).", "r²SCAN+rVV10 single point with independent-particle optics (78 atoms, 24 k-points, 12-point k-mesh for the optics, 300 bands, k·p interpolation between the k-points): 1.8 min on 16 vCPUs (Intel Xeon).", "r²SCAN+rVV10 single point with independent-particle optics (78 atoms, 24 k-points, 1 k-point for the optics, 117 empty bands): 36 s on 16 vCPUs (AMD EPYC).", "Together these used 59 vCPU-minutes."]}}